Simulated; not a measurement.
{"material": "Im-3m Na(100) on I4₁/amd Zr₉S₂(001)", "family": "joints between two conductors", "design": {"substrate": "Zr9S2", "film": "Na", "fit": 1}, "method": "One abrupt interface between two stoichiometric slabs in vacuum, at 0 K, with the film strained to the substrate. Indices are on the axes of each space group's standard setting. Each crystal was relaxed beforehand in r²SCAN+rVV10 in VASP. The learned potential PET-MAD ranked its faces and endings, and with D3 chose the arrangement, and but for magnetic metals and some other magnets set the film's thinning and inner displacements and each slab's far face, which DFT holds as they are. r²SCAN+rVV10 in our DFT code (PAW, 480 eV, dipole correction) relaxed up to 6 Å on each side of the interface, and the same atoms of each slab alone, for up to three pairs of endings. The values are those of the pair with the highest work of separation less the cost of its two cuts, which is the potential's less what the bare slabs gain in DFT.", "check_against_measurements": {"summary": "The works were compared with published values for 30 pairs. The 6 pairs of solid elements, whose values rest on estimated surface energies, were 0.27 J/m² off (root mean square), but the 24 of a metal on a carbide, nitride or boride, mostly measured as liquid drops and then raised by 28% (the median by which the solid metals' calculated surface energies exceed their liquids' measured surface tensions), were 1.3 J/m² too high on average, and their differences hardly beat predicting none (1.15 against 1.26 J/m²). The work functions of 41 faces, nearly all of elements, were 0.31 eV off, and 0.11 eV too low on average. Works between other compounds, and the distance, are unchecked. About a fifth of the library was added after this comparison: most of its magnets, ordered alloys and semimetals, every crystal of over 24 atoms, and those with Pr, Nd or a noble gas.", "properties": {"work of separation": {"bar": "missed, with an error in a change of 1.18 J/m², against a bar of 0.45 and 1.44 for predicting no change", "least_change_taken_as_resolved": "1.45 J/m²"}, "contact potential": {"bar": "missed, with an error in a change of 0.41 eV, against a bar of 0.30 and 0.82 for predicting no change", "least_change_taken_as_resolved": "0.45 eV"}}}, "warnings": ["Only those faces of Zr₉S₂ that have small cells were tried, so it may have one of lower energy.", "Nothing tests how far the two crystals would react in time, or whether this interface could be grown. Other faces, endings or oxygen contents can give very different values."], "caution": "Some of these results are doubtful; see the notes after them.", "substrate": {"formula": "Zr9S2", "space_group": "I4_1/amd", "lattice_lengths_A": [9.785, 9.785, 19.189], "face": "(001)", "cells_in_the_ending": 1, "outer_planes_before_relaxing": "Zr₂, Zr₅ at 0.9 Å, Zr at 1.2 Å, Zr₂ at 2.0 Å", "on_the_relaxed_bare_face": "each element's outermost atom lies at a depth of 0.0 Å for Zr and 3.2 Å for S", "bare_work_function_eV": 3.66}, "film": {"formula": "Na", "space_group": "Im-3m", "lattice_lengths_A": [4.183, 4.183, 4.183], "face": "(100)", "cells_in_the_ending": 1, "outer_planes_before_relaxing": "Na, Na at 2.1 Å", "note": "The lattice lengths are the unstrained crystal's, and the bare levels the strained film's.", "bare_work_function_eV": 2.72}, "fit": "5 cells of Na(100) on 1 of Zr₉S₂(001), with [012] along [100], in 95.7 Å² and 96 atoms; the film is strained by +4.6% and +4.6% in the plane and −5.5% along its normal", "values": {"work_of_separation_J_per_m2": 1.28, "shortest_distance_across_A": 3.31, "contact_potential_eV": -0.94}, "standard_errors": {}, "definitions": {"work_of_separation_J_per_m2": "The energy to part the interface into two relaxed slabs, with the film still strained.", "shortest_distance_across_A": "The shortest distance between an atom of the substrate and one of the film.", "contact_potential_eV": "The film's work function less the substrate's, on the bare faces that join."}, "search": ["the learned potential PET-MAD, with D3's dispersion, relaxed 32 placings of 2 pairs of endings, and has a work of separation of 1.32 J/m² for this one", "Zr₉S₂ ends, before relaxing and in one cell of its face, in Zr₂, Zr₅ at 0.9 Å, Zr at 1.2 Å, Zr₂ at 2.0 Å"], "other_endings": ["in the same DFT with Zr₉S₂ ending in Zr₂, Zr₂ at 0.7 Å, S₄ at 1.1 Å, Zr₂ at 1.4 Å, which ranks 0.45 J/m² behind: contact potential −0.89 eV and work of separation 0.83 J/m², with a bare work function of 3.61 eV for Zr₉S₂ and Na–S nearest across (its joined cell's furthest atom, of Na, moved 2.82 Å; less sure, for a rearranged joined cell and a slab that may have changed form)"], "bonding": "shortest distance across 3.31 Å (Na–Zr, the film's atom first); contacts within 1.17 times their covalent radii and 0.7 Å of both atoms' shortest: Na–Zr 33.4 per nm² at 3.31–3.99 Å", "structure": {"cell_A": [[9.785, 0.0, 0.0], [0.0, 9.785, 0.0], [0.0, 0.0, 38.4]], "symbols": "Zr Zr Zr Zr S S S S Zr Zr Zr Zr Zr Zr Zr Zr Zr Zr Zr Zr Zr Zr Zr Zr Zr Zr S S S S Zr Zr Zr Zr Zr Zr Zr Zr Zr Zr Zr Zr Zr Zr Zr Zr Zr Zr S S S S Zr Zr Zr Zr Zr Zr Zr Zr Zr Zr Zr Zr Zr Zr Na Na Na Na Na Na Na Na Na Na Na Na Na Na Na Na Na Na Na Na Na Na Na Na Na Na Na Na Na Na", "substrate_atoms": 66, "positions_from_the_learned_potential_A": [[8.41, 4.89, 7.0], [1.37, 4.89, 7.0], [9.78, 1.94, 7.26], [9.78, 7.86, 7.26], [7.19, 7.24, 7.2], [7.19, 2.55, 7.19], [2.59, 2.55, 7.19], [2.59, 7.24, 7.2], [2.44, 0.0, 7.86], [7.34, 0.0, 7.86], [4.89, 7.91, 8.47], [4.89, 1.88, 8.47], [6.3, 4.89, 8.89], [3.49, 4.89, 8.89], [9.78, 4.89, 9.71], [7.94, 2.49, 9.76], [1.84, 2.49, 9.76], [1.84, 7.3, 9.77], [7.94, 7.3, 9.77], [0.0, 0.0, 9.75], [3.48, 0.0, 10.75], [6.3, 9.78, 10.74], [4.89, 6.58, 11.14], [4.89, 3.21, 11.14], [7.63, 4.89, 11.87], [2.15, 4.89, 11.87], [2.66, 7.55, 12.21], [2.66, 2.23, 12.21], [7.12, 2.23, 12.21], [7.12, 7.55, 12.21], [9.78, 2.74, 12.56], [9.78, 7.04, 12.56], [1.68, 0.0, 13.27], [8.11, 0.0, 13.27], [4.89, 8.35, 13.63], [4.89, 1.43, 13.63], [4.89, 4.89, 14.43], [7.34, 3.15, 14.61], [7.34, 6.64, 14.61], [2.45, 6.64, 14.61], [2.45, 3.15, 14.61], [0.0, 4.89, 14.79], [9.78, 1.45, 15.62], [9.78, 8.34, 15.62], [3.19, 0.0, 15.95], [6.6, 0.0, 15.93], [4.9, 7.09, 16.73], [4.89, 2.69, 16.73], [2.21, 2.22, 17.01], [2.21, 7.56, 17.02], [7.57, 7.56, 17.03], [7.56, 2.23, 17.04], [7.12, 4.9, 17.35], [2.69, 4.89, 17.33], [0.01, 3.26, 18.17], [0.01, 6.51, 18.17], [1.37, 0.0, 18.32], [8.38, 0.01, 18.35], [4.92, 0.01, 18.8], [3.19, 7.38, 19.37], [6.58, 7.35, 19.41], [6.59, 2.45, 19.44], [3.22, 2.41, 19.35], [4.91, 4.91, 19.52], [8.14, 4.89, 20.23], [1.72, 4.86, 20.2], [5.41, 7.25, 31.4], [6.39, 0.4, 29.42], [5.42, 7.26, 27.46], [5.87, 0.26, 25.24], [6.85, 6.52, 22.89], [6.5, 0.04, 21.79], [7.37, 3.34, 31.4], [8.35, 6.27, 29.42], [7.38, 3.35, 27.46], [8.32, 6.25, 25.83], [7.55, 3.13, 23.36], [0.04, 7.92, 21.08], [1.5, 5.3, 31.4], [2.48, 8.23, 29.42], [1.51, 5.31, 27.46], [2.46, 8.21, 25.47], [0.71, 5.35, 23.43], [2.94, 0.06, 21.91], [3.46, 1.38, 31.4], [4.43, 4.31, 29.42], [3.47, 1.39, 27.46], [4.48, 4.5, 25.58], [4.2, 3.14, 22.47], [3.8, 6.68, 22.56], [9.33, 9.21, 31.4], [0.52, 2.36, 29.42], [9.34, 9.22, 27.46], [1.16, 2.35, 25.04], [9.19, 9.32, 24.03], [0.07, 1.87, 21.17]], "relaxed_positions_A": [[8.41, 4.89, 7.0], [1.37, 4.89, 7.0], [9.78, 1.94, 7.26], [9.78, 7.86, 7.26], [7.19, 7.24, 7.2], [7.19, 2.55, 7.19], [2.59, 2.55, 7.19], [2.59, 7.24, 7.2], [2.44, 0.0, 7.86], [7.34, 0.0, 7.86], [4.89, 7.91, 8.47], [4.89, 1.88, 8.47], [6.3, 4.89, 8.89], [3.49, 4.89, 8.89], [9.78, 4.89, 9.71], [7.94, 2.49, 9.76], [1.84, 2.49, 9.76], [1.84, 7.3, 9.77], [7.94, 7.3, 9.77], [0.0, 0.0, 9.75], [3.48, 0.0, 10.75], [6.3, 9.78, 10.74], [4.89, 6.58, 11.14], [4.89, 3.21, 11.14], [7.63, 4.89, 11.87], [2.15, 4.89, 11.87], [2.66, 7.55, 12.21], [2.66, 2.23, 12.21], [7.12, 2.23, 12.21], [7.12, 7.55, 12.21], [9.78, 2.74, 12.56], [9.78, 7.04, 12.56], [1.68, 0.0, 13.27], [8.11, 0.0, 13.27], [4.89, 8.35, 13.63], [4.89, 1.43, 13.63], [4.89, 4.89, 14.43], [7.34, 3.15, 14.61], [7.34, 6.64, 14.61], [2.45, 6.64, 14.61], [2.45, 3.15, 14.61], [0.0, 4.89, 14.79], [9.78, 1.43, 15.62], [9.78, 8.36, 15.62], [3.17, -0.0, 15.93], [6.61, -0.0, 15.93], [4.89, 7.1, 16.7], [4.89, 2.68, 16.7], [2.24, 2.24, 17.01], [2.24, 7.55, 17.01], [7.53, 7.55, 17.03], [7.53, 2.24, 17.04], [7.04, 4.89, 17.35], [2.76, 4.89, 17.34], [0.0, 3.26, 18.1], [0.0, 6.49, 18.06], [1.4, 0.0, 18.33], [8.36, 0.0, 18.35], [4.88, 0.02, 18.95], [3.19, 7.36, 19.39], [6.58, 7.35, 19.42], [6.6, 2.46, 19.45], [3.2, 2.43, 19.38], [4.9, 4.92, 19.58], [8.18, 4.88, 20.22], [1.66, 4.87, 20.2], [5.47, 7.25, 31.61], [6.45, 0.39, 29.64], [5.49, 7.26, 27.67], [6.1, 0.33, 25.57], [6.92, 6.54, 22.93], [6.43, 0.05, 21.92], [7.43, 3.33, 31.61], [8.41, 6.26, 29.64], [7.44, 3.34, 27.67], [8.32, 6.25, 26.01], [7.61, 3.16, 23.46], [0.02, 7.91, 21.05], [1.56, 5.29, 31.61], [2.54, 8.22, 29.64], [1.57, 5.3, 27.67], [2.62, 8.21, 25.66], [0.76, 5.39, 23.51], [2.94, 0.04, 22.02], [3.52, 1.38, 31.61], [4.5, 4.31, 29.64], [3.53, 1.39, 27.67], [4.53, 4.46, 25.74], [4.27, 3.13, 22.49], [3.83, 6.61, 22.58], [9.39, 9.2, 31.61], [0.58, 2.35, 29.64], [9.4, 9.21, 27.67], [1.05, 2.37, 25.38], [9.3, 9.23, 24.14], [0.05, 1.87, 21.15]], "largest_force_eV_per_A": 0.042}, "notes_on_the_results": {"warnings": ["The joined cell has rearranged, moving an atom of Na in Na by 2.5 Å, and another search could end elsewhere."]}, "run_times": ["structure search with the learned potential PET-MAD and D3 (96 atoms): 138 s on 16 vCPUs (Intel Xeon).", "r²SCAN+rVV10 relaxation of a slab in our DFT code, 5 runs (30 to 96 atoms): 24 to 423 s each on 16 vCPUs (Intel Xeon).", "r²SCAN+rVV10 single point of a slab in our DFT code, 5 runs (30 to 96 atoms): 58 to 449 s each on 16 vCPUs (Intel Xeon)."]}